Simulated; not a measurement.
{"formula": "V2WO8", "space_group": "Cm", "property": "point defect", "of": {"defect": "interstitial W"}, "method": {"name": "r²SCAN supercell at one k-point, searched from several starting structures in PBEsol, corrected for its size, and set against HSE06's band edges", "program": "VASP 6.6.1, with our DFT code for the band edges and the permittivity, and pydefect 0.10.1 for the correction"}, "notes": ["Charges from +6 to +2 were calculated, in a supercell of 99 atoms whose images lie 11.0 Å apart. There, at one mean-value k-point, away from Γ, VASP relaxed eight defect structures with PBEsol, and then, with r²SCAN, the best at each charge that the defect held. A relaxation stops, often at its first step in the second functional, once it is predicted to gain under 4 meV more in the first or 8 meV in the second, and that gain is counted. One that runs out of steps may have up to 50 meV left. The size correction (after Kumagai and Oba) uses a static permittivity of 6 to 127 by axis.", "Only its likeliest places were calculated, so a lower one may have been missed. Only the nearest neighbours are listed, so longer bonds may be left out. In such a compound of V and W, HSE06's gap may be too wide as well as too narrow, and the levels' depths err with it. The edges' error also passes into the formation energies of charged states, and of those with a shallow or localised carrier.", "The remaining notes are on the crystal's structure and ground state.", "The gap in r²SCAN is typically 20 to 30% too narrow, by our tests."], "caution": "Some of these results are doubtful; see the notes after them.", "structure": {"cell": {"a": 18.967, "b": 3.665, "c": 4.107, "beta": 90.12}, "sites": [["V", "2a", 0, 0, 0], ["V", "2a", 0.3792, 0, 0.2066], ["W", "2a", 0.1899, 0, 0.0252], ["O", "2a", 0.0007, 0, 0.6158], ["O", "2a", 0.0908, 0, 0.0978], ["O", "2a", 0.1898, 0, 0.6052], ["O", "2a", 0.2884, 0, 0.1023], ["O", "2a", 0.3777, 0, 0.5907], ["O", "2a", 0.4806, 0, 0.0955], ["O", "2a", 0.6894, 0, 0.1147], ["O", "2a", 0.8981, 0, 0.112]], "relaxed_in": "r²SCAN", "starting_structure": "a calculated one from the Alexandria database"}, "values": {"host_band_gap_eV": 2.67, "stable_charges": [6, 5, 4], "further_charges_may_be_stable": true, "transition_levels": [{"charges": "+6/+5", "above_valence_band_eV": 2.21, "below_conduction_band_eV": 0.45, "kind": "electron localised at the defect"}, {"charges": "+5/+4", "above_valence_band_eV": null, "below_conduction_band_eV": null}], "growth_for_these_energies": {"favours_the_defect": "most", "chemical_potentials_from_elements_at_0_K_eV": {"W": -5.04}, "in_equilibrium_with": ["the phases into which the crystal would decompose, in its place", "solid V₂O₅ from our own calculations", "solid WO₃ from the Materials Project", "solid V₆O₁₃ from the Materials Project"]}, "opposite_growth": {"chemical_potentials_from_elements_at_0_K_eV": {"W": -5.95}, "in_equilibrium_with": ["the phases into which the crystal would decompose, in its place", "O₂ gas at 1000 K and 1 bar", "solid WO₃ from the Materials Project"], "adds_to_formation_energy_eV": 0.91}, "unpaired_electrons": {"+6": 0, "+5": 1}, "capture_of_a_carrier": {"charge_before": 5, "captures": "hole", "zero_phonon_line_eV": 2.21, "relaxation_energy_eV": 0.59, "mean_phonon_energy_meV": 84, "huang_rhys_factor": 7.1, "classical_barrier_to_nonradiative_capture_eV": 1.11, "emission_peak_if_radiative_eV": 1.62, "emission_width_at_300_K_eV": 0.55}}, "ground_state": {"method": "r²SCAN", "program": "our DFT code", "energy_above_hull_meV_per_atom": 25, "magnetic_order": "none"}, "notes_on_the_results": {"notes": ["Aligned by the mean electrostatic potential, HSE06's valence-band top lies 0.68 eV below r²SCAN's, and its conduction-band bottom 0.43 eV above r²SCAN's, whose gap is 1.55 eV with the supercell's settings. These values leave out spin–orbit coupling, which hardly changes the ground state's gap. Unless it is said below, a deep level stays put while those edges move, so its depth changes by that edge's shift.", "At the level (+6/+5) the electron is localised on a single W (one with 8 O neighbours). Its energy is taken from the orbital that it fills, in the distorted cell with that orbital empty, since r²SCAN would spread it out, and moves with the conduction-band bottom from r²SCAN to HSE06. The level (+5/+4) isn't given: a further electron may well be held like the one before it, but this method can't show how deeply. It isn't known whether the defect can turn negative.", "At a charge of +6, it has 7 O at 1.87 to 2.25 Å, and 4 O atoms have moved 0.9 to 1.0 Å towards it. At a charge of +5 the defect has the localised electron. 58% of its orbital is on one W, with 7% on one V nearby. The W's 8 bonds to O, of 1.87 to 2.42 Å, change by between −0.17 and +0.08 Å.", "These energies put the crystal 25 meV per atom above its competing phases of other formulas, which is within the functional's error, so it is taken as level with them, which narrows the chemical potentials' range or fixes them. From its element at 0 K, whatever else that would form, it costs 5.04 eV less.", "At a charge of +5 the defect can capture a hole from the valence-band top, which frees 2.21 eV. The atoms then move, by 2.5 amu^½ Å in mass-weighted distance, and give 0.59 eV to phonons, so the emission peaks at 1.62 eV. Of that relaxation, 0.34 eV is the correction for the cell's size, mostly for the ions' polarisation beyond it. The motion and its forces are only those within the cell. By the forces that set off that motion, the phonons' mean energy is 84 meV, and so the Huang–Rhys factor is 7.1. That makes the band 0.53 eV wide at half its height in the cold, and 0.55 eV at 300 K. The two states' parabolas cross 1.1 eV up, which is the classical barrier to capture without light. Any error in HSE06's gap passes into these energies. Stiff modes rule the phonons' mean energy, so the Huang–Rhys factor is a lower bound. The hole is taken from its band's edge, though by this method it first traps itself in this crystal, by 0.37 eV, which would lower the zero-phonon line by as much. In our tests in GaN, this method's emission peaks were 0.15 to 0.9 eV too low.", "Where W has a partly filled d or f shell, its levels are less sure, since r²SCAN misplaces such a shell. At a charge of +6 the correction for the cell's size is 1.2 eV. It takes the charge as a point, and hasn't been tested here at so high a charge, so what rests on that state is less sure than usual.", "Whether a charge more negative than +4 is stable isn't known, since that turns on an energy that this method can't give.", "These numbers aren't settled, and are only for information. With the Fermi level at the valence-band top, the formation energy came out at −6.91 eV or less at a charge of +4, −4.46 eV or less at +3, −1.93 eV or less at +2, 0.68 eV or less at +1 and 3.33 eV or less at 0. A bound isn't a run's energy, but that of the next charge with a weakly bound carrier added.", "O₂ is taken as no richer than at 1000 K and 1 bar, and all else is at 0 K. With the Fermi level less than 1.92 eV above the valence-band top its energy is below zero, so it would form until it had pushed the Fermi level back."], "on_the_method": {"known_error": "This sort of defect wasn't checked systematically, but donors' levels deeper than 0.1 eV were 0.4 eV from measured ones on average, and anion vacancies' 0.6 eV; formation energies were 0.5 eV off for Schottky and Frenkel pairs, nearly all in halides, and a like calculation of neutral oxygen vacancies was 0.8 eV off."}}, "run_times": {"this_property": ["Our DFT code, r²SCAN single point (11 atoms, 60 k-points): 7 s on 4 vCPUs (AMD EPYC).", "Our DFT code, HSE06 single point with band energies (11 atoms, 64 k-points, bands at 5 k-points): 89 s on 16 vCPUs (AMD EPYC).", "Our DFT code, r²SCAN single point with band energies (11 atoms, 189 k-points, bands at 4 k-points): 16 s on 4 vCPUs (AMD EPYC).", "Our DFT code, r²SCAN DFPT Γ-point phonons, permittivity and Born charges with their ground state (11 atoms, 100 k-points, further k-points of its own for the field's response): 35 s on 16 vCPUs (AMD EPYC).", "Our DFT code, r²SCAN DFPT Γ-point phonons with their ground state (11 atoms, 432 k-points): 59 s on 16 vCPUs (AMD EPYC).", "pydefect, finite-size charge corrections, 17 runs: 2 to 9 s each on 4 vCPUs (Intel Xeon), summing to 66 s.", "Its runs, timed or not, include those on the perfect crystal, and any on an element, but not those behind its hull of competing phases."]}}